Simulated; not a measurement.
{"reaction": "GaCl2(StBu) → GaCl2 + StBu", "what": "Loss of StBu from (tert-butanethiolato)dichlorogallium as a radical, in the gas", "ligands": {"StBu": "tert-butanethiolato"}, "about": "Each species is calculated as one uncharged molecule in vacuum, in its lowest form found, whatever its form in a real solid, liquid or vapour. Molecules are chosen to fill series, and some have never been made.", "series": ["Loss of StBu from MCl2(StBu) as a radical, in the gas", "Loss of X from GaCl2X as a radical, in the gas"], "method": {"program": "The DFT code, in Gaussian basis sets, with all electrons and scalar relativity (X2C).", "structures": "Shapes, conformers and spins were searched with the learned potential OrbMol-v2. The lowest few of each spin were then relaxed in PBE0-D3(BJ), which also gave the harmonic vibrations. That used x2c-TZVPPall on C and H, and the energies' basis on other atoms.", "energies": "Single points on those structures, each with a search for lower electronic states, in x2c-TZVPPall (quadruple zeta from K on) with added diffuse functions, and with no counterpoise correction. Open shells are unrestricted, and so is a singlet where that lowers it. Each species has the spin that is lowest in ωB97M-V, which is the main method. ωB97M(2) is a double hybrid.", "CCSD(T)": "On restricted Hartree–Fock orbitals, in x2c-TZVPPall, plus MP2's change on going to x2c-QZVPPall with added diffuse functions. Hf to Hg instead have cc-pwCVTZ-PP and cc-pwCVQZ-PP, with core potentials. The valence is correlated, with any shells just under it, and the rest is frozen. It isn't extrapolated to a complete basis.", "thermal_terms": "An ideal gas at 1 bar, of rigid rotors with PBE0-D3(BJ)'s unscaled harmonic vibrations. The entropy of modes under about 100 cm⁻¹ is damped by Grimme's formula. Only one conformer counts, so entropies and free energies of floppy molecules are rough. All the methods share these terms, and the spin–orbit shift.", "charges_and_bond_orders": "Intrinsic charges and spin populations come from the DFT code's own form of intrinsic atomic orbitals, and bond orders are Wiberg–Mayer indices in similar orbitals.", "spin_orbit_coupling": "Only degenerate radicals' first-order lowering is counted, from their PBE0 orbitals, or for a free atom from the DFT code's built-in PBE atom."}, "check_against_measurements": "This reaction counts as unchecked, as the check had too few cases like it. On 36 measured main-group bond enthalpies (nearly all to H, halogens or alkyls, and none of them to Ga or In), ωB97M-V is off by a mean of 10 kJ/mol (3.1%), and passes the marks that were set beforehand.", "check_of_the_search": "Of 139 random reactions that were searched again, with 2.5 times the effort and other random starts, 0 of 263 species and 2 of 32 saddles came out over 4 kJ/mol lower. The largest fall in a barrier was 41 kJ/mol (13%). The reaction enthalpies moved by a mean of 0.1 kJ/mol (0.04%). That leaves out 1 whose repeat hadn't ended.", "products_less_reactants": {"enthalpy_at_298_K_kJ_per_mol": {"ωB97M-V": 322.1, "PBE0-D3(BJ)": 317.8, "r²SCAN-D4": 313.0, "ωB97M(2)": 329.6, "CCSD(T)": 330.9}, "agreement": "The 5 values agree on its sign. They span 18 kJ/mol, or 6% of ωB97M-V's.", "its_parts_kJ_per_mol": {"ωB97M-V electronic energy": 331.9, "spin–orbit shift": -2.2, "PBE0-D3(BJ) zero-point energy": -8.3, "heating to 298 K": 0.7}, "PBE0-D3(BJ)_entropy_at_298_K_J_per_mol_K": 184, "ωB97M-V_Gibbs_energy_at_1_bar_kJ_per_mol": {"298 K": 267, "500 K": 228, "700 K": 188}, "D3(BJ)_dispersion's_part_of_PBE0's_value_kJ_per_mol": 15.0}, "the_broken_bond_in_PBE0-D3(BJ)": {"ligand": "StBu", "distances_Å": {"Ga–S": 2.155}, "bond_order": 1.15, "relaxed_force_constant_N_per_m": 238, "ligand's_intrinsic_charge_e": -0.08, "ligand's_Bader_charge_e": -0.32, "electronic_energy_to_part_the_unrelaxed_fragments_kJ_per_mol": 330, "their_relaxation_afterwards_kJ_per_mol": {"the rest": -2, "the ligand": -2}}, "ceilings_on_the_rate": {"method": "A rough ceiling, as no path was searched: the equilibrium constant, times the rate at which the two products would rejoin if every collision of hard spheres 5 Å across did so, and at most kT/h. A barrier to rejoining, a change of spin or the need to line up makes the real rate lower, perhaps by powers of ten. It's the forward rate alone, in the high-pressure limit, so a small molecule at a reactor's pressure can be far slower, and a surface far faster. The rates aren't checked against measurements, and an error of 10 kJ/mol changes one 8-fold at 300 °C. The methods share their entropies, whose error can be tenfold too, and isn't in the spread.", "200 °C": {"log10_of_the_rate_per_s": {"ωB97M-V": -16.0, "PBE0-D3(BJ)": -15.5, "r²SCAN-D4": -15.0, "ωB97M(2)": -16.8, "CCSD(T)": -17.0}, "spread_across_methods_in_powers_of_ten": 2.0, "in_ωB97M-V": {"set_by": "the products' parting", "ΔH_kJ_per_mol": 320, "log10_of_the_prefactor_of_exp(−ΔH/RT)_per_s": 19.4}}, "300 °C": {"log10_of_the_rate_per_s": {"ωB97M-V": -9.8, "PBE0-D3(BJ)": -9.4, "r²SCAN-D4": -8.9, "ωB97M(2)": -10.4, "CCSD(T)": -10.6}, "spread_across_methods_in_powers_of_ten": 1.6, "in_ωB97M-V": {"set_by": "the products' parting", "ΔH_kJ_per_mol": 319, "log10_of_the_prefactor_of_exp(−ΔH/RT)_per_s": 19.3}}, "400 °C": {"log10_of_the_rate_per_s": {"ωB97M-V": -5.4, "PBE0-D3(BJ)": -5.0, "r²SCAN-D4": -4.7, "ωB97M(2)": -6.0, "CCSD(T)": -6.1}, "spread_across_methods_in_powers_of_ten": 1.4, "in_ωB97M-V": {"set_by": "the products' parting", "ΔH_kJ_per_mol": 318, "log10_of_the_prefactor_of_exp(−ΔH/RT)_per_s": 19.3}}}, "species": [{"species": "GaCl2(StBu)", "name": "(tert-butanethiolato)dichlorogallium", "formula": "C4H9Cl2GaS", "spin": "singlet", "starts_relaxed": {"by the learned potential": 32, "by DFT, until clearly higher": 1}, "in_PBE0-D3(BJ)": {"bonds_to_the_centre": [{"ligand": "Cl", "count": 2, "distances_Å": {"Ga–Cl": 2.122}, "bond_order": 0.98, "relaxed_force_constant_N_per_m": 250, "ligand's_intrinsic_charge_e": -0.3}, {"ligand": "StBu", "count": 1, "distances_Å": {"Ga–S": 2.155}, "bond_order": 1.15, "relaxed_force_constant_N_per_m": 238, "ligand's_intrinsic_charge_e": -0.08}], "angles_degrees": {"Cl–Ga–Cl": [115], "Cl–Ga–S": [118, 127]}, "centre's_charge_e": {"intrinsic": 0.69, "Bader": 1.47}, "dipole_moment_D": 3.49, "highest_filled_level_eV": -7.62, "orbital_gap_eV": 6.18, "zero_point_energy_kJ_per_mol": 332.4, "entropy_at_298_K_J_per_mol_K": 448, "strongest_harmonic_infrared_bands_[cm⁻¹,km/mol]": [[438, 84], [484, 55], [1185, 72], [3047, 61], [3124, 41]], "atoms_Å": "Ga 0.000 0.000 0.000; Cl -0.629 2.015 0.213; Cl 0.538 -0.967 1.819; C 0.638 -3.090 -3.265; C 0.643 -2.583 -1.827; C 2.055 -2.599 -1.267; C -0.304 -3.409 -0.974; S 0.025 -0.836 -1.985; H 0.993 -4.123 -3.278; H 1.297 -2.494 -3.898; H -0.366 -3.067 -3.691; H 2.722 -1.981 -1.868; H 2.436 -3.624 -1.275; H 2.082 -2.244 -0.236; H 0.025 -4.452 -0.975; H -1.321 -3.371 -1.367; H -0.315 -3.065 0.061"}}, {"species": "GaCl2", "name": "gallium dichloride", "formula": "Cl2Ga", "spin": "doublet", "⟨S²⟩_in_ωB97M-V": 0.754, "starts_relaxed": {"by the learned potential": 8, "by DFT, until clearly higher": 3}, "in_PBE0-D3(BJ)": {"bonds_to_the_centre": [{"ligand": "Cl", "count": 2, "distances_Å": {"Ga–Cl": 2.154}, "bond_order": 1.04, "relaxed_force_constant_N_per_m": 208, "ligand's_intrinsic_charge_e": -0.29}], "angles_degrees": {"Cl–Ga–Cl": [119]}, "centre's_charge_e": {"intrinsic": 0.58, "Bader": 1.1}, "centre's_intrinsic_spin_population": 0.69, "dipole_moment_D": 1.74, "highest_filled_level_eV": -7.15, "orbital_gap_eV": 2.98, "zero_point_energy_kJ_per_mol": 5.3, "entropy_at_298_K_J_per_mol_K": 302, "strongest_harmonic_infrared_bands_[cm⁻¹,km/mol]": [[113, 4], [363, 22], [412, 102]], "atoms_Å": "Ga 0.000 0.000 0.000; Cl -2.016 -0.518 0.554; Cl 1.107 -1.304 -1.309"}}, {"species": "StBu", "name": "tert-butanethiyl radical", "formula": "C4H9S", "smiles": "CC(C)(C)[S]", "spin": "doublet", "⟨S²⟩_in_ωB97M-V": 0.753}], "run_times": ["search over shapes, conformers and spins, with the learned potential OrbMol-v2, 3 runs (3 to 17 atoms): 12 to 73 s each on 4 vCPUs (AMD EPYC, Intel Xeon).", "PBE0-D3(BJ) relaxations and vibrations, in the DFT code (17 atoms): 174 s on 8 vCPUs (AMD EPYC).", "single points in four functionals, with PBE0's charges and bond orders, in the DFT code (17 atoms): 145 s on 8 vCPUs (AMD EPYC).", "PBE0-D3(BJ) relaxations and vibrations, in the DFT code, 2 runs (3 to 14 atoms): 71 to 130 s each on 4 vCPUs (AMD EPYC).", "single points in four functionals, with PBE0's charges and bond orders, in the DFT code, 2 runs (3 to 14 atoms): 21 to 138 s each on 4 vCPUs (AMD EPYC).", "CCSD(T) in a triple-zeta basis, and MP2 in a quadruple-zeta one, in the DFT code, 2 runs (14 to 17 atoms): 287 to 388 s each on 16 vCPUs (AMD EPYC).", "CCSD(T) in a triple-zeta basis, and MP2 in a quadruple-zeta one, in the DFT code (3 atoms): 15 s on 4 vCPUs (AMD EPYC).", "PBE0-D3(BJ) single points of the two unrelaxed fragments, in the DFT code (14 atoms): 17 s on 4 vCPUs (AMD EPYC)."]}